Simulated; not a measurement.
{"formula": "Na2BaCoV2O8", "space_group": "P-3", "property": "Bader charges", "method": {"name": "r²SCAN+U (U = 2.3 eV on Co and 1 eV on V), with Bader's analysis of the density", "program": "our DFT code", "known_error": "In our tests on over 100 crystals, our DFT code's and VASP's mean charges of an element differed by 0.01 e in the median, and by about 0.3 e at most, in perchlorates, where our DFT code's match a calculation with all the electrons."}, "notes": ["Sites are numbered by element in the order of the structure's list, and are given only where an element's atoms differ by 0.05 e or more.", "A Bader charge is not an oxidation state: in a salt it's usually smaller, and in an alloy it also counts how the atoms share the space.", "Our own script averages the atoms' charges, and gives any maximum of the density on a bond between two like atoms of a non-metal or metalloid to those atoms.", "The remaining notes are on the crystal's structure and ground state.", "In our tests on oxides, the gap in r²SCAN with a U missed measured ones by 0.5 eV on average, and was about as often too wide as too narrow.", "r²SCAN+U can choose the wrong magnetic order, or give one to a crystal that really has none.", "With a U, an order of the d orbitals can distort a crystal far more than it really does."], "caution": "The crystal's structure or ground state is in some doubt; see the notes after the results.", "values": {"mean_charges_e": {"Na": 0.89, "Ba": 1.64, "Co": 1.49, "V": 2.23, "O": -1.17}, "charges_of_unlike_sites_e": {"O1": -1.12, "O2": -1.19}, "mean_basin_volumes_Å3": {"Na": 8.4, "Ba": 23.4, "Co": 9.0, "V": 7.4, "O": 15.3}}, "structure": {"cell": {"a": 5.519, "c": 7.058}, "sites": [["Na", "2d", "1/3", "2/3", 0.3329], ["Ba", "1a", 0, 0, 0], ["Co", "1b", 0, 0, 0.5], ["V", "2d", "1/3", "2/3", 0.7634], ["O", "2d", "1/3", "2/3", 0.002], ["O", "6g", 0.1017, 0.3381, 0.6792]], "relaxed_in": "r²SCAN+U (U = 2.3 eV on Co and 1 eV on V)", "starting_structure": "a measured one from the Crystallography Open Database"}, "ground_state": {"method": "r²SCAN+U", "program": "our DFT code", "energy_above_hull_meV_per_atom": 0, "magnetic_order": "ferromagnetic", "kind_of_order_is_decided_in_this_method": false}, "notes_on_the_results": {"notes": ["The remaining notes are on the crystal's structure and ground state.", "The crystal's relaxation began in space group P-3m1 with 14 atoms in the primitive cell, and didn't keep that symmetry.", "The magnetic order is undecided, since the lowest states are too close to rank with confidence.", "The gap depends on the order: in r²SCAN+U and on the same k-points, another state, with opposed spins and no net moment, has a gap that is 0.06 eV wider."]}, "run_times": {"this_property": ["Our DFT code, r²SCAN+U single point with Bader charges (14 atoms, 280 k-points, spin-polarised): 43 s on 16 vCPUs (AMD EPYC)."]}}